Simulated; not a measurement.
{"material": "A free film of α (corundum, R-3c) Al2O3 with (11-20) faces, 4 layers of cations thick, at its crystal's own lattice, bare", "series": ["A free film of α (corundum, R-3c) Al2O3 with (11-20) faces, at its crystal's own lattice, bare. What changes is the thickness.", "A free film of a compound in the phase α (corundum, R-3c) with (11-20) faces, 4 layers of cations thick, at its crystal's own lattice, bare. What changes is the compound."], "method": "Plane-wave PAW DFT in VASP 6.6.1, with static nuclei and a 600 eV cutoff, on a neutral periodic film of Al16O24 with 14 Å of vacuum and a dipole correction. It was cut from the crystal's r²SCAN+rVV10 structure (indexed on a cell of 4.750, 4.750 and 12.963 Å at 90.0°, 90.0° and 120.0°), with a face of 5.118 × 6.982 Å at 84.2°. Energies are on a 2×2 k-mesh that is shifted off Γ. Levels are on a 4×2 one with Γ, which can miss a band's edge, and so are HSE06's energies, as differences from r²SCAN+rVV10's. One-shot HSE06 is HSE06's energy and levels on r²SCAN+rVV10's orbitals, without self-consistency. There is no vibrational energy, substrate or electrode. The learned potential PET-MAD, with an electrostatic term of ours, relaxed 231 arrangements of a face on 1 cut between the layers of cations, with the inside held, and then 34 whole films. It also relaxed 6 starts made from the forms that like films take at another thickness or strain, in a smaller cell or in a like compound. With steps from PET-MAD, r²SCAN+rVV10 relaxed 5 structures, and this is the lowest that keeps the phase. The others ended +0.04, +0.05, +0.05 and +0.19 eV from it. No larger cell was searched, and no other phase unless this film or a like one fell into it. Every atom was free, with no symmetry. The other functionals' values are single points on that structure and on its crystal's. By our own marks, a film keeps its phase if at most a twentieth of its middle layers' bonds break, as few are new, and as vectors they lie within 0.35 Å of the crystal's on average. A bond that moves by over 1.2 Å counts as broken.", "known_errors": ["r²SCAN+rVV10's bare surface energies, as means over Wulff shapes, against 17 measured on oxides, nearly all by calorimetry on powders: 28% off on average (our mark is 25%), and 7 are too large in size; the changes between them are 79% off (mark 50%), and 37 of 49 go the right way. This missed our marks. The measurements disagree too: monoclinic ZrO2 has 3.45 J/m² by its heat of solution (Radha et al., 2009), and 1.93 by that of adsorbing water (Drazin and Castro, 2015).", "r²SCAN+rVV10's shifts of the outer atoms, against 18 from diffraction on TiO2, Al2O3, MgO and ZnO: 64% off on average (our mark is 40%), and 12 are too large in size; 16 of 18 have the right sign. This missed our marks.", "The crystals' ionisation energies in HSE06, one-shot or self-consistent, against 9 from photoemission on oxides and GaN: 7% off on average (our mark is 10%), and 3 are too large in size; the changes between them are 71% off (mark 50%), and 24 of 27 go the right way. This missed our marks.", "A search with twice the effort, from another seed, found a lower form, by over 0.02 J/m², in 0 of 40 bare films that keep their phase. The largest gain was 0.00 J/m², or 0% of their mean surface energy.", "The records give the forms so found, but a film with no such start may have missed as much.", "In PBEsol, Quantum ESPRESSO's energies for each area differ from VASP's by 1.1% on average, in 82 of our bare films.", "On average over the 27 of our bare Al2O3 films that had both, one-shot HSE06 differs from self-consistent HSE06 by 0.2% in the energy for each area, +0.06 eV (+0.8%) in the ionisation energy and -0.01 eV (-0.2%) in the gap."], "thickness_at_the_crystal's_density_nm": 0.95, "r²SCAN+rVV10_phase": "Of the 72 bonds that its middle has as cut, it has broken 0, and it has made 0 new. As vectors they lie 0.10 Å from the crystal's. The coordination there is 5.7. So it keeps its phase.", "energies": {"about": "The film's energy over that of its crystal, for the area of its two faces, so it's their mean.", "surface_energy_J_per_m2": {"r²SCAN+rVV10": 2.526, "r²SCAN": 2.286, "PBEsol": 2.152, "LDA": 2.4, "one-shot HSE06": 2.123, "spread_as_percent_of_the_main_value": 16}, "the_compound's_usual_phase": "α (corundum, R-3c)", "the_film's_energy_over_that_phase's_crystal_meV_per_cation": {"r²SCAN+rVV10": 700.5, "r²SCAN": 634.0, "PBEsol": 596.9, "LDA": 665.6, "one-shot HSE06": 588.7}}, "r²SCAN+rVV10_stress": {"about": "The film's stress beyond its crystal's, as the mean of its two faces. It's positive where a face would shrink, and x is along the cell's first axis.", "surface_stress_N_per_m": {"xx": 0.45, "yy": 3.33, "xy": -1.29}}, "levels_eV": {"the_top's_vacuum_over_the_bottom's": {"r²SCAN+rVV10": 0.0, "r²SCAN": 0.0, "PBEsol": 0.0, "LDA": 0.0}, "about_the_edges": "Against the vacuum beside each face. The film's own edges are its last filled and first empty levels, wherever in the film they lie. The crystal's edges are those of the bulk, placed by the mean potential at the middle layers' cations, so they leave out surface states and confinement.", "the_film's_own_edges": {"r²SCAN+rVV10": {"top": {"ionisation_energy": 7.25, "electron_affinity": 3.29}, "bottom": {"ionisation_energy": 7.25, "electron_affinity": 3.29}, "gap": 3.96}, "one-shot HSE06": {"top": {"ionisation_energy": 8.09, "electron_affinity": 3.11}, "bottom": {"ionisation_energy": 8.09, "electron_affinity": 3.11}, "gap": 4.98}}, "the_crystal's_edges": {"r²SCAN+rVV10": {"top": {"ionisation_energy": 8.89, "electron_affinity": 1.7}, "bottom": {"ionisation_energy": 8.89, "electron_affinity": 1.7}, "gap": 7.19}, "one-shot HSE06": {"top": {"ionisation_energy": 9.7, "electron_affinity": 1.56}, "bottom": {"ionisation_energy": 9.7, "electron_affinity": 1.56}, "gap": 8.14}}}, "r²SCAN+rVV10_structure": {"about": "Coordinations are Hoppe's effective ones, with their weighted bond lengths. An anion's charge is Bader's, with its hydrogens'. A face's anions are those down to 1.2 Å under its outer layer of cations.", "space_group_within_0.05_A": "P2/c", "its_cut_leaves_two_like_faces": true, "the_crystal": {"coordination": 5.8, "bond_A": 1.899, "bader_charge_e": 2.52, "anions": ["6 O on 4 cations at 1.91 Å, -1.68 e"]}, "layers_of_cations_from_the_top": {"coordination": [4.5, 5.7, 5.7, 4.5], "bond_A": [1.852, 1.899, 1.899, 1.852], "bader_charge_e": [2.5, 2.52, 2.52, 2.5]}, "spacings_between_them_A": [2.357, 2.388, 2.357], "their_changes_from_the_crystal's_percent": [-0.7, 0.6, -0.7], "each_face's_anions_and_any_foreign_ones_inside": {"top": ["1 O on 2 cations at 1.72 Å, -1.62 e", "2 O on 3 cations at 1.84 Å, -1.65 e", "3 O on 4 cations at 1.96 Å, -1.68 e"], "bottom": ["1 O on 2 cations at 1.72 Å, -1.62 e", "2 O on 3 cations at 1.84 Å, -1.65 e", "3 O on 4 cations at 1.96 Å, -1.68 e"]}, "cell_A": [[5.118, 0.0, 0.0], [0.71, 6.946, 0.0], [0.0, 0.0, 23.0]], "fractional_positions": {"O": "0.9999 0.7499 0.6949; 0.6443 0.0993 0.6839; 0.3555 0.4005 0.6839; 0.6509 0.6001 0.6279; 0.3490 0.8997 0.6279; 0.9999 0.2499 0.6181; 0.4999 0.2499 0.5873; 0.8505 0.9034 0.5818; 0.1493 0.5964 0.5818; 0.8454 0.4031 0.5214; 0.1543 0.0968 0.5214; 0.4999 0.7499 0.5128; 0.9999 0.7499 0.4872; 0.3454 0.4031 0.4786; 0.6543 0.0968 0.4786; 0.3504 0.9034 0.4182; 0.6493 0.5964 0.4182; 0.9999 0.2499 0.4127; 0.4999 0.2499 0.3819; 0.1508 0.6001 0.3721; 0.8489 0.8997 0.3721; 0.1443 0.0993 0.3161; 0.8555 0.4005 0.3161; 0.4999 0.7499 0.3051", "Al": "0.7382 0.8615 0.6563; 0.2616 0.6383 0.6563; 0.6848 0.3450 0.6525; 0.3150 0.1548 0.6525; 0.7910 0.6502 0.5535; 0.2088 0.8496 0.5535; 0.2007 0.3546 0.5504; 0.7991 0.1452 0.5504; 0.7007 0.3546 0.4496; 0.2991 0.1452 0.4496; 0.2910 0.6502 0.4465; 0.7088 0.8496 0.4465; 0.8150 0.1548 0.3475; 0.1848 0.3450 0.3475; 0.2382 0.8615 0.3437; 0.7615 0.6383 0.3437"}}, "run_times": ["a crystal's r²SCAN+rVV10 relaxation in VASP, with steps from PET-MAD (10 atoms): 409 s on 8 vCPUs (AMD EPYC).", "a search of the faces with the learned potential PET-MAD, 2 runs (40 atoms): 142 to 171 s each on 16 vCPUs (AMD EPYC).", "a film's r²SCAN+rVV10 relaxation in VASP, with steps from PET-MAD, 5 runs (40 atoms): 417 to 558 s each on 16 vCPUs (AMD EPYC, Intel Xeon).", "relaxations with the learned potential PET-MAD, 2 runs (40 atoms): 33 to 36 s each on 8 vCPUs (Intel Xeon).", "a film's single points in VASP, in r²SCAN+rVV10, r²SCAN, PBEsol and the LDA, with Bader's charges by critic2 (40 atoms): 482 s on 16 vCPUs (AMD EPYC).", "a film's one-shot HSE06 single point in VASP, after one in r²SCAN+rVV10 (40 atoms): 433 s on 16 vCPUs (AMD EPYC).", "a crystal's single points in VASP, in r²SCAN+rVV10, r²SCAN, PBEsol and the LDA, with Bader's charges by critic2, 2 runs (10 atoms): 185 to 260 s each on 8 vCPUs (AMD EPYC).", "a crystal's one-shot HSE06 single point in VASP, after one in r²SCAN+rVV10, 2 runs (10 atoms): 212 to 222 s each on 8 vCPUs (AMD EPYC)."]}